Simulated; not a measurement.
{"formula": "K3PuO4(OH)2·2H2O", "space_group": "P2_1/c", "property": "magnetic ordering temperature, exchange couplings and magnons", "method": {"name": "r²SCAN+U (U = 1 eV on Pu) fit to collinear orders' energies, with a classical Monte Carlo", "program": "The DFT code and UppASD 6.0.2", "known_error": "Our tests had too few crystals with such spins to give its error."}, "notes": ["These values belong to the calculated collinear order, which may well not be the real one, and another order would have others.", "The couplings are from the energies of collinear orders, with the relaxed crystal held. 17 runs were made, in cells of up to 72 atoms. The k-meshes have 12 to 27 points.", "The remaining notes are on the crystal's structure and ground state.", "With spin–orbit coupling a gap in r²SCAN+U is usually too narrow, so it needn't be nearer the real one than the gap without.", "r²SCAN+U can choose the wrong magnetic order, or give one to a crystal that really has none."], "caution": "Some of these results are doubtful; see the notes after them.", "structure": {"cell": {"a": 7.477, "b": 8.281, "c": 7.863, "beta": 117.04}, "sites": [["K", "2a", 0, 0, 0], ["K", "4e", 0.416, 0.1919, 0.9549], ["Pu", "2c", 0, 0, 0.5], ["O", "4e", 0.134, 0.1941, 0.5703], ["O", "4e", 0.1979, 0.5885, 0.3001], ["O", "4e", 0.2002, 0.5768, 0.9212], ["O", "4e", 0.4374, 0.5026, 0.7636], ["H", "4e", 0.1715, 0.6999, 0.3214], ["H", "4e", 0.353, 0.5287, 0.8271], ["H", "4e", 0.4288, 0.5245, 0.1344]], "relaxed_in": "r²SCAN+U (U = 1 eV on Pu)", "starting_structure": "a calculated one from the Materials Project"}, "values": {"curie_temperature_K": null}, "ground_state": {"method": "r²SCAN+U", "program": "dft", "energy_above_hull_meV_per_atom": 18, "magnetic_order": "ferromagnetic", "kind_of_order_is_decided_in_this_method": false}, "notes_on_the_results": {"notes": ["Because of the f moments of Pu, none of the figures below is given as a value.", "They are fitted to E = −Σ J e·e over pairs of unit vectors, so a positive J favours parallel spins. There are 6 couplings, out to 8.3 Å, which take in those of longer bonds. The fit misses the energies by 0.00 meV per spin, where those energies span 0.03 meV per spin. The spins are Pu 1.0 μB, by the orders' net moments. Spin–orbit coupling is left out, and the functional describes the f moments of Pu badly, so what follows may be far from the truth.", "No coupling reaches 0.01 meV, so its spins are as good as free, and there are no values.", "The remaining notes are on the crystal's structure and ground state.", "The crystal lies 18 meV per atom above another structure of this formula, one from the Materials Project in space group P2_1/c too but with its atoms arranged differently.", "The ground state's moments on plutonium are the spins alone, without the orbital moments that spin–orbit coupling brings. The real moments on plutonium, and their order, may be quite different, or they may vanish.", "The magnetic order is undecided, since the lowest states are too close to rank with confidence.", "The gap depends on the order: in r²SCAN+U and on the same k-points, another state, with opposed spins and no net moment, has a gap that is 0.08 eV wider."]}, "run_times": {"this_property": ["r²SCAN+U single point, 17 runs (spin-polarised): from 27 s (36 atoms, 3×3×3 k-mesh) to 2.4 min (72 atoms, 12 k-points) on 16 vCPUs (AMD EPYC), summing to 19 min."]}}